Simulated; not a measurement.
{"formula": "Mg2AgSn", "space_group": "P2_1/m", "property": "relaxed structure and formation energy", "method": {"name": "r²SCAN", "program": "dft", "known_error": "On alloys and other crystals with few anions or none in our tests, it missed measured formation enthalpies by 0.05 eV per atom and volumes by 1.5% on average. Its competing phases and elements may have used any of our builds. Put on one zero, their energies agreed within 0.13 meV per atom in nine of ten, but about one magnetic run in fifty ended in another state."}, "notes": ["The values with spin–orbit coupling rest on a further run, with no atom moved. All the others leave it out.", "The hull is built from a list of measured and predicted phases of these elements, in the same method. Most of those were relaxed by a learned potential and then loosely by DFT, which in a few left the potential's cell as it was.", "In our tests the cohesive energies of 22 transition metals missed by 0.4 eV per atom on average, and a compound carries its elements' errors in proportion.", "The states at the Fermi level are averaged over about 0.1 eV.", "A label such as Mg1 counts that element's sites, in the structure's order.", "The formation energy is relative to hcp Mg, fcc Ag and grey Sn.", "r²SCAN puts grey tin, the reference for Sn, about 0.1 eV per atom too far below white tin, the metal (against the real difference in Mehl et al., arXiv:2010.07168). So a metal's formation energy can be about 0.1 eV too high for each Sn atom, as our fit to measured intermetallics also finds, with a wide scatter. That changes its energy above the hull only where elemental Sn is a competing phase."], "values": {"formation_energy_eV_per_atom": -0.133, "energy_above_hull_meV_per_atom": 75, "cohesive_energy_eV_per_atom": 2.52, "band_gap_eV": 0.0, "states_at_fermi_level_per_eV_per_atom": 0.26, "unenhanced_sommerfeld_coefficient_mJ_per_K2_per_mol_of_atoms": 0.62, "density_g_per_cm3": 5.37, "volume_Å3_per_atom": 21.28, "magnetic_order": "none", "formation_energy_with_spin_orbit_eV_per_atom": -0.135, "band_gap_with_spin_orbit_eV": 0.0, "states_at_fermi_level_with_spin_orbit_per_eV_per_atom": 0.26, "dimensions_of_bonding": 3, "is_polar": false, "nearest_neighbours_Å": {"Mg–Ag": 2.79, "Ag–Sn": 2.86, "Mg–Sn": 2.93}, "neighbours": {"Mg1": "4 Ag (1 at 2.79, 2 at 2.92 and 1 at 3.09 Å), 3 Sn (2 at 3.00 and 1 at 3.24 Å) and 5 Mg (2 at 3.23, 1 at 3.25 and 2 at 3.46 Å)", "Mg2": "4 Sn (1 at 2.93, 1 at 3.02 and 2 at 3.05 Å), 3 Ag (1 at 2.95 and 2 at 3.01 Å) and 3 Mg (1 at 3.25 and 2 at 3.46 Å)", "Ag": "7 Mg at 2.79 to 3.09 Å and 3 Sn (2 at 2.86 and 1 at 3.16 Å)", "Sn": "3 Ag (2 at 2.86 and 1 at 3.16 Å) and 7 Mg at 2.93 to 3.24 Å"}, "lowest_mixture_of_other_formulas": [{"formula": "Mg2Sn", "space_group": "Fm-3m", "share_of_atoms": 0.375, "formation_energy_eV_per_atom": -0.26, "structure_is_from": "the Materials Project"}, {"formula": "MgAgSn", "space_group": "F-43m", "share_of_atoms": 0.375, "formation_energy_eV_per_atom": -0.153, "structure_is_by_analogy": true}, {"formula": "MgAg", "space_group": "Pm-3m", "share_of_atoms": 0.25, "formation_energy_eV_per_atom": -0.211, "structure_is_from": "the Materials Project"}], "energy_above_that_mixture_meV_per_atom": 75}, "structure": {"cell": {"a": 5.699, "b": 4.564, "c": 6.953, "beta": 109.71}, "sites": [["Mg", "2e", 0.1497, 0.25, 0.4245], ["Mg", "2e", 0.2344, 0.25, 0.9113], ["Ag", "2e", 0.6321, 0.25, 0.3147], ["Sn", "2e", 0.6896, 0.25, 0.7826]], "relaxed_in": "r²SCAN", "before_relaxation": {"source": "a calculated one from the Alexandria database", "space_group": "P2_1/m", "cell": {"a": 5.807, "b": 4.558, "c": 7.086, "beta": 111.76}, "sites": [["Mg", "2e", 0.1416, 0.25, 0.4188], ["Mg", "2e", 0.2519, 0.25, 0.9037], ["Ag", "2e", 0.6269, 0.25, 0.3232], ["Sn", "2e", 0.707, 0.25, 0.7912]]}}, "notes_on_the_results": {"notes": ["DFT reaches this structure both by itself and after a learned potential has taken the relaxation's first steps. No distortion of lower symmetry was looked for, except any that an order of spins or orbitals brings, so the crystal may be unstable against one.", "Another structure of this formula, one from Alexandria in space group P4/mmm, lies 16 meV per atom above the crystal.", "No moments survive from a start with parallel spins."]}, "run_times": {"relaxation_and_ground_state": ["The learned potential PET-MAD, first guess at the structure, which DFT may not use (8 atoms): 12 s on 4 vCPUs (Intel Xeon).", "r²SCAN single point, 4 runs (8 atoms): from 10 s (200 k-points, light settings) to 28 s (200 k-points, spin-polarised, light settings) on 4 vCPUs (Intel Xeon), summing to 65 s.", "r²SCAN single point (8 atoms, 504 k-points): 15 s on 16 vCPUs (Intel Xeon).", "r²SCAN relaxation (8 atoms, 240 k-points, 7 steps): 7 s on 16 vCPUs (AMD EPYC).", "r²SCAN relaxation (8 atoms, 100 k-points, 6 steps): 31 s on 4 vCPUs (Intel Xeon).", "r²SCAN single point with band energies (8 atoms, 270 k-points, bands at 388 k-points): 17 s on 16 vCPUs (Intel Xeon).", "r²SCAN single point with density of states (8 atoms, 120 k-points, 960-point k-mesh for the density of states): 15 s on 16 vCPUs (Intel Xeon).", "r²SCAN+SOC single point with density of states (8 atoms, 120 k-points, 960-point k-mesh for the density of states): 15 s on 16 vCPUs (AMD EPYC).", "Together these used 26 vCPU-minutes."]}}